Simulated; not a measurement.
{"formula": "SnGe3S4", "space_group": "Pm", "property": "Raman spectrum", "method": {"name": "harmonic modes at Γ, from force constants by displacements in r²SCAN+rVV10, and Born charges and Raman tensors by perturbation theory in r²SCAN, with Placzek's formula for a powder's areas at 532 nm and 300 K, off resonance", "program": "The DFT code, with our own scripts for the modes, their symmetries and their areas", "known_error": "In our tests on 40 insulators, half of 110 measured Raman lines were met within 1.4%, and nine in ten within 7%; the line of largest area was the one that is measured strongest in 8 of 10 crystals (whose spectra we took from memory), and no efficiency was set against a measured one."}, "notes": ["Strongest means of largest area. Widths aren't calculated, and a narrow line may stand taller.", "Only a few kinds of bond are examined in naming a mode's motion, so it may also stretch others.", "Stability away from Γ wasn't calculated.", "The values leave out spin–orbit coupling.", "The remaining notes are on the crystal's structure and ground state.", "The gap in r²SCAN+rVV10 is typically 20 to 30% too narrow, by our tests."], "caution": "Some of these results are doubtful; see the notes after them.", "structure": {"cell": {"a": 4.435, "b": 3.693, "c": 10.702, "beta": 90.09}, "sites": [["Sn", "1a", 0, 0, 0], ["Ge", "1a", 0.2444, 0, 0.5053], ["Ge", "1b", 0.5161, 0.5, 0.2643], ["Ge", "1b", 0.7485, 0.5, 0.7528], ["S", "1a", 0.3933, 0, 0.7275], ["S", "1a", 0.8722, 0, 0.2419], ["S", "1b", 0.4016, 0.5, 0.0423], ["S", "1b", 0.8897, 0.5, 0.5353]], "relaxed_in": "r²SCAN+rVV10", "starting_structure": "a calculated one from the Open Quantum Materials Database"}, "values": {"lines_allowed_by_symmetry": 21, "strongest_line_cm-1": 213, "strongest_line_percent_of_area": 15, "strongest_line_efficiency_1e-9_per_cm_per_sr": 6800, "total_efficiency_1e-9_per_cm_per_sr": 47000, "lines": [{"frequency_cm-1": 45, "symmetry": "A′", "area_percent_of_strongest": null, "kinetic_energy_and_motion": "Ge 50%, Sn 27%, S 23%"}, {"frequency_cm-1": 51, "symmetry": "A″", "area_percent_of_strongest": 29, "kinetic_energy_and_motion": "Ge 50%, Sn 27%, S 23%"}, {"frequency_cm-1": 63, "symmetry": "A′", "area_percent_of_strongest": 19, "kinetic_energy_and_motion": "Ge 57%, S 25%, Sn 18%"}, {"frequency_cm-1": 78, "symmetry": "A″", "area_percent_of_strongest": 22, "kinetic_energy_and_motion": "Ge 53%, Sn 35%"}, {"frequency_cm-1": 94, "symmetry": "A″", "area_percent_of_strongest": 60, "kinetic_energy_and_motion": "Ge 89%"}, {"frequency_cm-1": 98, "symmetry": "A′", "area_percent_of_strongest": 8, "kinetic_energy_and_motion": "Ge 51%, Sn 30%, S 19%"}, {"frequency_cm-1": 103, "symmetry": "A′", "area_percent_of_strongest": 93, "kinetic_energy_and_motion": "Sn 41%, Ge 39%, S 19%"}, {"frequency_cm-1": 115, "symmetry": "A′", "area_percent_of_strongest": 35, "kinetic_energy_and_motion": "Ge 76%, S 23%"}, {"frequency_cm-1": 126, "symmetry": "A′", "area_percent_of_strongest": 13, "kinetic_energy_and_motion": "Ge 74%, S 21%"}, {"frequency_cm-1": 201, "symmetry": "A″", "area_percent_of_strongest": 35, "kinetic_energy_and_motion": "S 73%, Ge 22%; stretches Ge–S"}, {"frequency_cm-1": 213, "symmetry": "A″", "area_percent_of_strongest": 66, "kinetic_energy_and_motion": "S 73%, Ge 26%; stretches Ge–S"}, {"frequency_cm-1": 213, "symmetry": "A′", "area_percent_of_strongest": 100, "kinetic_energy_and_motion": "S 77%, Sn 16%"}, {"frequency_cm-1": 227, "symmetry": "A′", "area_percent_of_strongest": 80, "kinetic_energy_and_motion": "S 72%, Ge 28%; stretches Ge–S"}, {"frequency_cm-1": 230, "symmetry": "A″", "area_percent_of_strongest": 5, "kinetic_energy_and_motion": "S 90%; stretches Ge–S"}, {"frequency_cm-1": 238, "symmetry": "A″", "area_percent_of_strongest": 5, "kinetic_energy_and_motion": "S 92%; stretches Ge–S"}, {"frequency_cm-1": 244, "symmetry": "A′", "area_percent_of_strongest": 82, "kinetic_energy_and_motion": "S 70%, Ge 29%; stretches Ge–S"}, {"frequency_cm-1": 254, "symmetry": "A′", "area_percent_of_strongest": 14, "kinetic_energy_and_motion": "S 89%"}, {"frequency_cm-1": 277, "symmetry": "A′", "area_percent_of_strongest": 11, "kinetic_energy_and_motion": "S 77%, Ge 22%; stretches Ge–S"}, {"frequency_cm-1": 281, "symmetry": "A′", "area_percent_of_strongest": 5, "kinetic_energy_and_motion": "S 77%, Ge 22%; stretches Ge–S"}, {"frequency_cm-1": 286, "symmetry": "A′", "area_percent_of_strongest": 4, "kinetic_energy_and_motion": "S 77%, Ge 22%; stretches Ge–S"}, {"frequency_cm-1": 328, "symmetry": "A′", "area_percent_of_strongest": 1, "kinetic_energy_and_motion": "S 75%, Ge 23%; stretches Ge–S"}], "optical_modes_by_where_symmetry_allows_them": {"Raman and infrared": "14A′ + 7A″"}, "mean_electronic_permittivity": 11.29}, "ground_state": {"method": "r²SCAN+rVV10", "program": "dft", "energy_above_hull_meV_per_atom": 27, "magnetic_order": "none"}, "notes_on_the_results": {"notes": ["Its lines under 50 cm⁻¹ aren't counted among the strongest, in the shares or in the efficiencies. They lie close to the laser's own line, and their areas go nearly as the inverse square of an unsure frequency. As calculated, and in percent of the strongest line above 50 cm⁻¹, the area is 56 at 45 cm⁻¹.", "The line at 103 cm⁻¹ is 93% as strong as the strongest, so a small error could make them change places.", "A spectrum might not resolve the strongest and the line at 212.6 cm⁻¹. As one line, they would have an efficiency of 11279 × 10⁻⁹ per cm and steradian, but only vibrations that symmetry makes equal count as one line here.", "In the vibration at 213 cm⁻¹, with the largest move of an atom taken as 0.1 Å, the first-order changes of length include −0.03 to +0.03 Å for Ge–S (2.41 to 2.47 Å long, and changing most at 2.41) and −0.11 to −0.05 Å for Sn–S (2.60 to 2.65 Å long, and changing most at 2.65).", "For the three strongest lines above 50 cm⁻¹, the sites with at least 15% of the kinetic energy are: S2 (50%), S3 (22%) and Sn (16%) in the A′ line at 213 cm⁻¹; Sn (41%), Ge2 (38%) and S3 (15%) in the A′ line at 103 cm⁻¹; S3 (37%) and S4 (28%) in the A′ line at 244 cm⁻¹. An element's sites are numbered in the structure's order.", "With a least direct gap of only 1.39 eV in r²SCAN+rVV10, the Raman strengths are rough, and in our test a gap of 1.2 eV gave ZnO the wrong strongest line. They grow fast as a gap narrows, so any error in the gap shows in them, and a laser of 2.33 eV that is near the real gap, or above it, gives other strengths, by resonance.", "Polar modes are given at their transverse frequencies, with only the Raman area that is scattered within about 15 cm⁻¹ of those. Their longitudinal and oblique waves scatter at other frequencies, up to 334 cm⁻¹, and are left out of the lines, the total and the shares."]}, "run_times": {"this_property": ["r²SCAN+rVV10 finite-difference Γ-point phonons with their ground state (8 atoms, 120 k-points): 3.9 min on 16 vCPUs (Intel Xeon).", "r²SCAN DFPT permittivity and Born charges with their ground state (8 atoms, 120 k-points, 490-point k-mesh for the density and further k-points of its own for the field's response): 66 s on 16 vCPUs (AMD EPYC).", "r²SCAN DFPT Raman tensors and χ⁽²⁾ with their ground state (8 atoms, 90 k-points, 715-point k-mesh for the density and further k-points of its own for the field's response): 4.2 min on 16 vCPUs (AMD EPYC).", "Together these used 2.5 vCPU-hours."]}}